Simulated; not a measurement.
{"material": "amorphous SiO₂/largely crystalline HfO₂ with an oxide layer of 75% Ta and 25% Sc", "family": "dipole layers between amorphous silica and largely crystalline hafnia", "design": {"dopant": "Sc", "codopant": "Ta", "share": 75}, "added_cations_1e14_per_cm2": {"Sc": 1.81, "Ta": 5.44}, "method": "Learned potentials made this structure. NEP89 quenched the two films, and PET-MAD relaxed them, and then, with every mass set to 25 u, melted the middle of the stack at 5000 K, held it at 3200 K for 4.5 ps, cooled it to 1400 K in 9 ps and then to 100 K, and relaxed it. r²SCAN at 500 eV (PAW, Γ point, dipole correction) then relaxed it for up to 12 steps, towards 0.12 eV/Å. Atoms tagged 0 stayed where the potentials put them, and those tagged 2 moved as one body. The undoped stacks' and crystalline oxides' values were calculated beforehand in the DFT code, with the same PAW files. A threshold shift is the vacuum step of a blank, which is the same stack with a layer of HfO₂, less this stack's.", "check_against_measurements": "This method missed its check: for six elements, differences between mean shifts were 0.32 V off, where 0.25 was allowed and predicting no change gives 0.44. That supports a large change's direction, and not its size. The other quantities are unchecked. Measured with Sc alone, in other stacks: −0.05 V for a whole film of its oxide, with fixed charge taken out (Adachi et al., ECS Transactions 11(4), 157, 2007).", "limits": "There is no silicon channel, gate metal or fixed charge, and the layer was put at the interface by hand. The potentials have no explicit long-range electrostatics. PET-MAD's energies favour large dipoles more than r²SCAN's do, so it probably exaggerates differences between layers. The slab's free faces can set its gap. The melt's height is fixed by an assumed volume for each oxide, which the added thickness mostly repeats.", "note": "This is one small glass. Its step scatters from glass to glass by 0.6 to 1.2 V, depending on the layer, so only the mean of many is a prediction. A state's shares are as the DFT code divides it among the atoms, and another division would give other shares.", "zero_of_the_shifts": "The blank only adds HfO₂ to HfO₂, which should shift nothing, yet its vacuum step lies 0.26 ± 0.05 V from that of the stack with no layer, for an unknown cause. So the zero of these shifts is unsure by about that much, and those from the blank were mostly more negative than the measured ones. This layer's mean shift is negative from the blank and positive from the stack with no layer, so the calculation doesn't show which way it moves a threshold.", "threshold_shift_of_all_cells_V": {"mean": -0.075, "standard_error": 0.071, "cells": 124, "mean_from_the_stack_with_no_layer": 0.193}, "r2SCAN": {"vacuum_step_hafnia_less_silica_eV": -1.616, "slab_gap_eV": 4.195, "highest_filled_state_shares": {"Si": 0.02, "O": 0.95, "Hf": 0.01, "Ta": 0.02, "Sc": 0.0}, "lowest_empty_state_shares": {"Si": 0.0, "O": 0.38, "Hf": 0.28, "Ta": 0.3, "Sc": 0.03}, "threshold_shift_V": 0.076, "largest_force_left_eV_per_angstrom": 0.818, "dopants": {"Sc": {"effective_coordination_number": 5.21, "oxygen_bond_angstrom": 2.077, "share_of_its_oxygens_on_Si": 0.18, "share_of_its_oxygens_on_Hf": 0.64}, "Ta": {"effective_coordination_number": 4.78, "oxygen_bond_angstrom": 1.92, "share_of_its_oxygens_on_Si": 0.3, "share_of_its_oxygens_on_Hf": 0.56}}, "Si_O_Si_bridges": 43, "oxygens_on_one_Si": 10, "O_O_bonds": 0}, "structure_from_the_learned_potentials": {"cell_angstrom": [10.5, 10.5, 30.0], "elements": "Si O Si O O O O Si Si Si O Si Si O O O O O Si O O O Si Si O O Si O O Si Si O Si O O O O O Si O O Si O O O O O Si Si O O O O Si Si O O O O O O Si Si O O O O Si O Si O O O Hf Hf O Hf Hf O Hf Hf O O O O O O O O O Hf Hf Hf O O O O O O O Hf Hf Hf Hf O O O O Hf O O O Hf O O Hf O O O O O Hf O O O O O Hf O O O O Hf O Hf Hf Hf Hf O O O O O Hf O O O O O O Ta O O O O O Ta Sc O O O O Sc O Ta Ta Ta O O Ta", "tags": "11111001000011011001110101010110000100111000010100101100000111001011101122211121121121111122211112121112121211111212221211212212111211111211122111111111111111111111111111", "positions_angstrom": [[6.327, 6.278, 9.791], [9.597, 9.154, 12.648], [3.36, 2.126, 10.584], [5.591, 10.275, 15.482], [6.991, 0.556, 9.4], [4.228, 0.771, 6.131], [3.615, 0.023, 8.485], [0.19, 5.24, 9.772], [8.544, 1.323, 6.247], [1.654, 8.799, 6.751], [7.317, 7.693, 6.228], [6.32, 3.353, 6.283], [8.421, 5.171, 11.64], [7.054, 2.744, 10.527], [10.498, 6.438, 8.672], [5.194, 5.227, 9.393], [9.275, 4.717, 10.339], [3.289, 8.769, 6.582], [4.272, 9.977, 7.1], [5.904, 7.788, 10.226], [2.921, 10.325, 13.67], [8.968, 6.442, 12.46], [1.027, 1.058, 5.962], [6.226, 1.987, 9.296], [3.034, 5.487, 8.148], [6.213, 7.528, 12.857], [7.544, 6.204, 6.87], [0.615, 7.268, 13.592], [8.376, 9.32, 8.111], [3.325, 9.017, 12.778], [7.54, 2.414, 12.032], [3.107, 3.1, 7.257], [0.102, 6.146, 7.092], [7.594, 2.522, 5.698], [7.888, 10.376, 5.831], [8.718, 1.224, 12.282], [9.104, 5.886, 6.564], [1.35, 9.315, 8.293], [2.538, 1.412, 13.41], [9.469, 10.386, 10.277], [9.067, 3.116, 15.108], [2.081, 4.222, 7.792], [1.308, 1.248, 7.568], [0.946, 4.78, 6.785], [2.177, 1.953, 5.184], [1.98, 5.061, 13.644], [8.712, 1.345, 7.891], [6.003, 8.572, 11.643], [7.343, 9.203, 6.831], [6.665, 4.953, 6.29], [6.994, 5.613, 11.086], [1.139, 9.95, 5.704], [4.68, 9.435, 11.975], [3.634, 5.192, 9.725], [8.544, 0.18, 9.015], [5.803, 9.532, 7.223], [6.145, 2.661, 7.761], [0.892, 7.412, 6.442], [7.179, 6.339, 8.449], [8.238, 3.794, 12.526], [1.026, 4.021, 9.087], [8.76, 10.151, 11.731], [2.012, 0.276, 8.679], [4.918, 3.121, 5.446], [3.216, 3.683, 10.179], [10.025, 1.533, 5.602], [2.117, 1.161, 10.054], [9.595, 7.652, 13.357], [4.777, 1.749, 9.919], [3.613, 2.255, 5.957], [3.374, 6.12, 11.014], [7.261, 9.596, 11.641], [2.064, 9.682, 22.967], [9.07, 8.01, 24.098], [0.331, 5.574, 22.489], [0.404, 6.298, 20.523], [9.072, 2.638, 21.909], [9.332, 0.42, 17.047], [9.08, 4.584, 22.995], [3.926, 5.463, 18.701], [5.406, 8.025, 20.314], [7.321, 6.765, 24.225], [4.326, 4.954, 14.383], [7.262, 1.055, 21.663], [5.568, 1.618, 23.672], [1.292, 4.876, 16.689], [5.518, 4.37, 19.222], [5.453, 9.82, 18.932], [3.834, 6.39, 20.596], [3.627, 7.547, 13.568], [3.811, 0.283, 23.504], [7.312, 0.282, 23.516], [5.568, 8.019, 24.091], [2.092, 1.618, 20.187], [3.821, 3.648, 21.494], [2.093, 9.915, 18.876], [10.08, 9.116, 16.724], [3.823, 9.205, 24.808], [3.658, 1.434, 17.784], [9.071, 1.614, 23.688], [0.483, 0.334, 19.8], [2.138, 0.402, 16.92], [5.174, 8.878, 17.018], [3.831, 5.577, 22.488], [0.501, 0.781, 15.642], [2.07, 1.618, 23.67], [7.697, 6.037, 20.427], [2.059, 7.112, 22.291], [7.274, 0.448, 19.569], [4.007, 1.103, 21.693], [7.316, 8.814, 20.402], [5.298, 7.275, 15.822], [2.07, 2.73, 21.895], [5.581, 4.591, 22.984], [3.725, 9.058, 20.663], [0.31, 0.28, 23.515], [5.561, 7.111, 22.285], [3.82, 6.763, 24.228], [3.306, 9.364, 16.61], [0.316, 9.2, 24.816], [0.417, 1.232, 18.01], [3.792, 0.525, 19.706], [7.31, 9.203, 24.816], [8.878, 5.723, 16.338], [2.08, 4.588, 22.986], [0.321, 6.76, 24.234], [7.287, 3.691, 21.446], [7.336, 5.575, 22.487], [0.3, 3.622, 21.516], [9.666, 4.47, 18.841], [8.544, 2.274, 19.87], [5.57, 9.683, 22.956], [2.716, 4.208, 15.311], [0.335, 8.899, 20.603], [7.787, 4.184, 19.416], [9.106, 7.753, 20.256], [5.533, 2.638, 21.87], [2.067, 8.014, 24.096], [5.558, 1.803, 19.753], [9.133, 10.149, 19.083], [0.061, 1.079, 21.664], [9.074, 7.107, 22.29], [9.064, 9.678, 22.97], [2.042, 7.84, 20.301], [2.158, 8.455, 11.841], [4.002, 4.278, 17.02], [2.171, 4.433, 19.25], [8.752, 7.805, 14.719], [6.447, 1.8, 13.094], [6.9, 5.333, 14.486], [5.342, 6.474, 14.207], [1.019, 1.64, 12.982], [7.408, 1.008, 17.617], [2.127, 6.897, 18.542], [9.627, 7.116, 18.406], [6.16, 2.738, 15.719], [2.002, 6.532, 12.424], [5.317, 2.854, 17.747], [2.806, 2.221, 14.851], [8.374, 0.535, 15.091], [0.842, 5.884, 11.1], [7.238, 3.903, 17.514], [10.021, 1.58, 14.159], [3.466, 1.975, 12.193], [0.776, 5.36, 18.459], [6.618, 1.151, 14.897], [7.842, 4.317, 15.747], [5.011, 7.271, 18.483], [7.332, 8.498, 17.144], [8.872, 7.688, 16.639]]}, "structure_after_r2SCAN": {"cell_angstrom": [10.5, 10.5, 30.0], "elements": "Si O Si O O O O Si Si Si O Si Si O O O O O Si O O O Si Si O O Si O O Si Si O Si O O O O O Si O O Si O O O O O Si Si O O O O Si Si O O O O O O Si Si O O O O Si O Si O O O Hf Hf O Hf Hf O Hf Hf O O O O O O O O O Hf Hf Hf O O O O O O O Hf Hf Hf Hf O O O O Hf O O O Hf O O Hf O O O O O Hf O O O O O Hf O O O O Hf O Hf Hf Hf Hf O O O O O Hf O O O O O O Ta O O O O O Ta Sc O O O O Sc O Ta Ta Ta O O Ta", "tags": "11111001000011011001110101010110000100111000010100101100000111001011101122211121121121111122211112121112121211111212221211212212111211111211122111111111111111111111111111", "positions_angstrom": [[6.32, 6.323, 9.782], [9.66, 9.241, 12.57], [3.386, 2.172, 10.546], [5.849, 10.525, 15.483], [7.016, 0.606, 9.425], [4.228, 0.771, 6.131], [3.615, 0.023, 8.485], [0.202, 5.246, 9.767], [8.544, 1.323, 6.247], [1.654, 8.799, 6.751], [7.317, 7.693, 6.228], [6.32, 3.353, 6.283], [8.445, 5.243, 11.591], [6.983, 2.787, 10.603], [10.498, 6.438, 8.672], [5.202, 5.252, 9.401], [9.271, 4.731, 10.292], [3.289, 8.769, 6.582], [4.272, 9.977, 7.1], [5.92, 7.853, 10.173], [2.928, 10.452, 13.616], [9.01, 6.547, 12.337], [1.027, 1.058, 5.962], [6.239, 2.032, 9.31], [3.034, 5.487, 8.148], [6.247, 7.689, 12.785], [7.544, 6.204, 6.87], [0.63, 7.341, 13.542], [8.376, 9.32, 8.111], [3.344, 9.14, 12.703], [7.569, 2.492, 12.084], [3.107, 3.1, 7.257], [0.102, 6.146, 7.092], [7.594, 2.522, 5.698], [7.888, 10.376, 5.831], [8.807, 1.326, 12.145], [9.104, 5.886, 6.564], [1.35, 9.315, 8.293], [2.652, 1.558, 13.346], [9.523, 10.395, 10.227], [8.942, 3.076, 15.079], [2.081, 4.222, 7.792], [1.308, 1.248, 7.568], [0.946, 4.78, 6.785], [2.177, 1.953, 5.184], [2.064, 5.194, 13.61], [8.712, 1.345, 7.891], [6.018, 8.702, 11.553], [7.343, 9.203, 6.831], [6.665, 4.953, 6.29], [6.999, 5.673, 11.082], [1.139, 9.95, 5.704], [4.678, 9.552, 11.862], [3.642, 5.229, 9.708], [8.544, 0.18, 9.015], [5.803, 9.532, 7.223], [6.145, 2.661, 7.761], [0.892, 7.412, 6.442], [7.179, 6.339, 8.449], [8.321, 3.886, 12.51], [1.037, 4.024, 9.092], [8.796, 10.228, 11.679], [2.012, 0.276, 8.679], [4.918, 3.121, 5.446], [3.213, 3.739, 10.2], [10.025, 1.533, 5.602], [2.141, 1.19, 10.049], [9.618, 7.744, 13.257], [4.759, 1.784, 9.825], [3.613, 2.255, 5.957], [3.385, 6.221, 10.953], [7.296, 9.695, 11.572], [2.316, 10.02, 22.805], [9.322, 8.349, 23.935], [0.583, 5.912, 22.327], [0.613, 6.633, 20.375], [9.34, 2.956, 21.743], [9.721, 0.505, 16.754], [9.332, 4.923, 22.832], [4.076, 5.837, 18.594], [5.743, 8.336, 20.191], [7.573, 7.104, 24.063], [4.401, 5.134, 14.31], [7.524, 1.331, 21.471], [5.821, 1.957, 23.509], [1.442, 5.174, 16.6], [5.645, 4.747, 19.146], [5.751, 10.168, 18.758], [4.058, 6.75, 20.461], [3.654, 7.689, 13.5], [4.064, 0.621, 23.342], [7.565, 0.621, 23.354], [5.82, 8.357, 23.928], [2.35, 1.944, 19.999], [4.07, 3.984, 21.352], [2.436, 10.039, 19.06], [10.291, 9.178, 16.441], [4.075, 9.543, 24.645], [3.887, 1.747, 17.662], [9.323, 1.953, 23.525], [0.795, 0.598, 19.636], [2.504, 0.87, 16.456], [5.35, 9.134, 16.931], [4.083, 5.916, 22.325], [0.689, 1.022, 15.344], [2.322, 1.957, 23.507], [7.862, 6.398, 20.269], [2.312, 7.45, 22.128], [7.58, 0.781, 19.409], [4.255, 1.453, 21.524], [7.633, 9.198, 20.245], [5.329, 7.504, 15.753], [2.323, 3.058, 21.714], [5.833, 4.929, 22.822], [4.137, 9.379, 20.645], [0.562, 0.619, 23.352], [5.813, 7.449, 22.123], [4.073, 7.102, 24.066], [3.481, 9.681, 16.564], [0.568, 9.539, 24.654], [0.917, 1.27, 17.718], [4.05, 0.794, 19.579], [7.562, 9.542, 24.654], [8.983, 5.836, 16.233], [2.332, 4.927, 22.824], [0.573, 7.098, 24.072], [7.55, 4.008, 21.31], [7.588, 5.913, 22.325], [0.553, 3.948, 21.376], [9.87, 4.782, 18.811], [8.766, 2.573, 19.679], [5.822, 10.022, 22.793], [2.819, 4.416, 15.265], [0.53, 9.214, 20.499], [7.982, 4.507, 19.297], [9.385, 8.049, 20.105], [5.776, 2.976, 21.696], [2.319, 8.352, 23.934], [5.858, 2.149, 19.572], [9.427, 10.524, 18.841], [0.32, 1.402, 21.486], [9.326, 7.446, 22.127], [9.316, 10.016, 22.808], [2.353, 8.273, 20.149], [2.159, 8.573, 11.789], [4.102, 4.622, 16.929], [2.352, 4.784, 19.18], [8.741, 7.894, 14.592], [6.711, 1.94, 13.331], [6.968, 5.548, 14.407], [5.394, 6.675, 14.152], [1.182, 1.976, 12.895], [7.74, 1.243, 17.198], [2.328, 7.239, 18.426], [9.88, 7.358, 18.252], [6.236, 3.063, 15.709], [2.021, 6.65, 12.358], [5.411, 3.248, 17.681], [2.978, 2.292, 14.864], [8.694, 0.495, 14.857], [0.857, 5.9, 11.089], [7.355, 4.199, 17.471], [10.068, 1.771, 13.911], [3.626, 2.039, 12.153], [0.95, 5.71, 18.382], [7.035, 1.372, 15.224], [7.846, 4.461, 15.645], [5.207, 7.607, 18.388], [7.504, 8.621, 17.064], [9.008, 7.797, 16.492]]}, "run_times": ["melt and quench of 2 cells with the learned potential PET-MAD, 64 runs (170 atoms): 2,195 to 5,505 s each on 4 vCPUs (AMD EPYC, Intel Xeon).", "r²SCAN relaxation, 126 runs (170 atoms): 146 to 971 s each on 16 vCPUs (AMD EPYC, Intel Xeon).", "HSE06 single point, 4 runs (170 atoms): 446 to 531 s each on 16 vCPUs (AMD EPYC)."]}